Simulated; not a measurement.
{"formula": "YbB2O4", "space_group": "Pbcn", "property": "electric field gradients and quadrupole couplings", "method": {"name": "r²SCAN", "program": "dft", "known_error": "In our tests on 74 crystals, 83 quadrupole couplings of various elements lay typically 10% from the measured ones, and within 25% four times in five, though small ones can be far off."}, "notes": ["The gradients are for atoms at rest. Vzz is the tensor's principal value of largest size. A coupling is the size of eQVzz/h, for the isotope's tabulated quadrupole moment Q (Stone, IAEA, INDC(NDS)-0833, 2021). A site's number counts its element's sites in the structure's order.", "Spin–orbit coupling is left out, which can move the gradients at and beside Yb. In our tests it moved some heavy elements' by next to nothing, and Bi's in Bi₂Se₃ by over half.", "The remaining notes are on the crystal's structure and ground state.", "r²SCAN binds trivalent Yb too weakly, by about 0.6 eV for each Yb atom beyond its usual error, and divalent YbCl₂ by 0.4, in our tests against measurement."], "caution": "Some of these results are doubtful; see the notes after them.", "structure": {"cell": {"a": 11.636, "b": 4.292, "c": 6.257}, "sites": [["Yb", "4c", 0, 0.2254, 0.25], ["B", "8d", 0.1927, 0.3277, 0.6281], ["O", "8d", 0.0867, 0.2268, 0.5917], ["O", "8d", 0.2082, 0.3497, 0.1508]], "relaxed_in": "r²SCAN", "starting_structure": "a guess, made by putting other elements into another crystal's structure, and relaxing or resizing it with learned potentials"}, "values": {"sites": {"Yb": {"Vzz_1e21_V_per_m2": null}, "B": {"Vzz_1e21_V_per_m2": 2.46, "asymmetry": 0.54, "Vzz_axis": "at 90° to its shortest bond (to O)", "isotope": "11B", "quadrupole_coupling_size_MHz": 2.41, "highest_NQR_line_MHz": 1.27}, "O1": {"Vzz_1e21_V_per_m2": -6.03, "asymmetry": 0.48, "isotope": "17O", "quadrupole_coupling_size_MHz": 3.73, "highest_NQR_line_MHz": 1.07}, "O2": {"Vzz_1e21_V_per_m2": 8.5, "asymmetry": 0.49, "isotope": "17O", "quadrupole_coupling_size_MHz": 5.26, "highest_NQR_line_MHz": 1.51}}}, "ground_state": {"method": "r²SCAN", "program": "dft", "energy_above_hull_meV_per_atom": 30, "magnetic_order": "none"}, "notes_on_the_results": {"notes": ["In 10²¹ V/m², Vzz comes out as −8.63 (asymmetry 0.17) at Yb. That isn't given as a value, since the f shell may be partly filled, and this calculation can't be relied on for which of its orbitals are filled.", "By Löwdin's projections, B's p orbital along the axis of Vzz holds 0.53 electrons, and the two across it 0.62 each on average. These counts move charge from anions to cations, so they compare only between sites with like neighbours, and to about 0.03 electron. In our tests an imbalance of under 0.2 electron followed the gradient poorly.", "At O1 and O2, a coarser mesh of k-points may change the gradient by up to a quarter, or by 0.04 × 10²¹ V/m² where it is small.", "The remaining notes are on the crystal's structure and ground state.", "r²SCAN puts ytterbium's filled 4f states too high, which often closes a gap. In that functional the crystal's electrons nearly fill whole bands, so the real one may well be a semiconductor.", "Spin–orbit coupling takes the ground state's density of states at the Fermi level from 0.09 to 2.66 per eV per atom. So large a change may come from a sharp peak, and is then unreliable."]}, "run_times": {"this_property": ["r²SCAN single point with electric field gradients, 2 runs (28 atoms): 7 s (180 k-points) and 12 s (288 k-points) on 16 vCPUs (AMD EPYC).", "r²SCAN single point (28 atoms, 288 k-points): 35 s on 16 vCPUs (Intel Xeon).", "Together these used 14 vCPU-minutes."]}}